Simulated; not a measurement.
{"formula": "Ni3Sn", "space_group": "Pmmn", "property": "surface energy and work function", "of": {"face": "(0 0 1)", "termination": "Sn, with Ni at 0.11 Å beneath it as cut"}, "method": {"name": "r²SCAN on a slab", "program": "dft", "known_error": "In our r²SCAN tests, work functions were 0.2 eV too low on average and up to 0.7 (37 faces of 16 crystals), and five elements' mean surface energies within 21% of measurement; compounds' are untested."}, "notes": ["The slab has no spin, so any moment that Ni would take up at the face is left out.", "The surface stress is rough: in our test on one face of a metal, it went from 0.8 to 1.9 N/m with the mesh and the thickness.", "The cut breaks 35.9 Ni–Sn (2.61 to 2.68 Å) and 17.9 Ni–Ni (2.72 Å) bonds per nm², for the two new faces together.", "The slab is bare and stoichiometric. A learned potential (PET-OMat) chose its cut and starting positions, from which r²SCAN relaxed it. A reconstruction may have been missed, and no other thickness was tried.", "The values leave out spin–orbit coupling.", "The remaining notes are on the crystal's structure and ground state.", "A real form can lie above another if it is made at high pressure or temperature. DFT can also misrank two forms, as r²SCAN puts rutile above anatase, and hcp Co above bcc."], "caution": "The crystal's structure or ground state is in some doubt; see the notes after the results.", "values": {"surface_energy_J_per_m2": 1.44, "work_function_eV": 4.7, "tensile_surface_stress_averaged_over_directions_N_per_m": 3.2, "outer_atoms_move_out_from_slab_middle_A": {"Sn": 0.05}}, "structure": {"origin_choice": 2, "cell": {"a": 4.226, "b": 5.279, "c": 4.494}, "sites": [["Ni", "2a", 0.25, 0.25, 0.1958], ["Ni", "4e", 0.25, 0.5022, 0.6691], ["Sn", "2b", 0.25, 0.75, 0.1708]], "relaxed_in": "r²SCAN", "starting_structure": "a calculated one from the Materials Project", "slab": {"atoms": 24, "thickness_A": 13.5, "surface_cell": {"a": 4.23, "b": 5.28, "gamma": 90.0}}}, "ground_state": {"method": "r²SCAN", "program": "dft", "energy_above_hull_meV_per_atom": 14, "magnetic_order": "none"}, "notes_on_the_results": {"notes": ["The remaining notes are on the crystal's structure and ground state.", "Another structure of this formula, a measured one (COD 9014799) in space group Pm-3m, lies 9 meV per atom below the crystal."]}, "run_times": {"this_property": ["The learned potential PET-OMat, first guess at the structure, which DFT may not use (8 atoms): 10 s on 4 vCPUs (AMD EPYC).", "The learned potential PET-OMat, screening and relaxations of candidate slabs, 3 runs (at most 112 atoms): from 18 s (1 face) to 87 s (12 faces) on 16 vCPUs (Intel Xeon), summing to 2.3 min.", "r²SCAN relaxation in a fixed cell, 5 runs (cell with vacuum): from 21 s (24 atoms, 63 k-points, 4 steps) to 2.1 min (48 atoms, 45 k-points, 5 steps) on 16 vCPUs (AMD EPYC), summing to 4.8 min.", "r²SCAN single point, 9 runs: from 14 s (8 atoms, 13×13×13 k-mesh) to 2.9 min (48 atoms, 91 k-points, cell with vacuum) on 16 vCPUs (AMD EPYC), summing to 7.5 min.", "Together these used 3.9 vCPU-hours.", "These runs were for 5 cuts of its faces together."]}}